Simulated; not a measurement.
{"formula": "AgCu5Cl12", "space_group": "P-1", "property": "refractive index and optical absorption", "method": {"name": "r²SCAN+rVV10 by independent particles, moved to HSE06's gap, without excitons, local fields, phonons or spin–orbit coupling", "program": "dft", "known_error": "We have no test on magnets, and in our tests on 54 other crystals with direct gaps over 1.2 eV, it missed the refractive index measured below the gap by 3% on average."}, "notes": ["HSE06 can hold up moments and open a false gap in a compound of more than divalent copper that is really a metal.", "The onsets share the error of HSE06's gap. In our tests on 44 magnetic insulators of 3d metals, HSE06 missed the measured gap, mostly an edge of absorption, by 0.7 eV on average, and was usually too wide.", "The remaining notes are on the crystal's structure and ground state.", "r²SCAN binds monovalent Cu in halides too weakly against divalent Cu and the metal, by 0.3 to 0.5 eV for each Cu atom in our tests against measurement. So it makes the real CuCl, CuBr and CuI unstable, and halides with less Cu too stable.", "Without a U, the gap in r²SCAN+rVV10 of a compound with moments on an open d shell can be several times too narrow.", "r²SCAN+rVV10 can choose the wrong magnetic order, or give one to a crystal that really has none."], "caution": "Some of these results are doubtful; see the notes after them.", "values": {"refractive_index_at_long_wavelengths": 2.16, "electronic_permittivity": 4.67, "refractive_index_at_589_nm": 2.37, "refractive_index_at_589_nm_by_polarisation": {"at 18° from a": 2.08, "at 37° from b": 2.19, "at 42° from c": 2.79}, "birefringence_at_long_wavelengths": 0.387, "birefringence_at_589_nm": 0.71, "abbe_number": null, "onset_of_direct_absorption_at_1_per_μm_eV": 1.83, "onset_above_band_gap_eV": 0.48, "onset_of_direct_absorption_at_10_per_μm_eV": 2.32, "direct_absorption_at_589_nm_per_μm": 4.8, "efficiency_of_an_ideal_solar_cell_0.5_μm_thick_by_direct_absorption_percent": 18.2}, "structure": {"cell": {"a": 3.706, "b": 9.019, "c": 12.024, "alpha": 96.71, "beta": 74.89, "gamma": 96.92}, "sites": [["Ag", "1a", 0, 0, 0], ["Cu", "1f", 0.5, 0, 0.5], ["Cu", "2i", 0.172, 0.3338, 0.4986], ["Cu", "2i", 0.2771, 0.6607, 0.0066], ["Cl", "2i", 0.2323, 0.8688, 0.1308], ["Cl", "2i", 0.2426, 0.1134, 0.3814], ["Cl", "2i", 0.2766, 0.4511, 0.8812], ["Cl", "2i", 0.0959, 0.5523, 0.6178], ["Cl", "2i", 0.1823, 0.2338, 0.1134], ["Cl", "2i", 0.5522, 0.7782, 0.3857]], "relaxed_in": "r²SCAN+rVV10", "starting_structure": "a calculated one from the Alexandria database"}, "ground_state": {"method": "r²SCAN+rVV10", "program": "dft", "energy_above_hull_meV_per_atom": 21, "magnetic_order": "ferrimagnetic"}, "notes_on_the_results": {"notes": ["Every transition is moved up by 1.20 eV, which makes the least direct gap 1.77 eV, as in HSE06. The band gap in HSE06 is 1.35 eV, and without a phonon or the flip of a spin nothing is absorbed between the two.", "The transition across r²SCAN+rVV10's least direct gap, at Γ, is forbidden or nearly so: its Kane energy 2|p|²/m is under 0.01 eV. The first transition at that point whose mean Kane energy is 1 eV or more lies 2.39 eV higher.", "Some polarisation reaches 1 per μm at 1.81 eV, and at 1.90 eV all of them do, a spread of 0.09 eV. The first polarisation lies at 38° from b and the last at 54° from c, 88° apart.", "Up to 9 eV, the mean ε₂, smoothed by 0.1 eV, has peaks of 2.5 at 2.9 eV, 3.7 at 4.0 eV and 1.5 at 5.8 eV.", "Light of 589 nm lies above the direct gap, so the index there is the real part of a complex one, which we haven't tested and which can change fast with the wavelength. The mean index doesn't rise from 656 nm to 486, where it is 2.59 and 2.40, so it has no Abbe number.", "Sunlight (AM1.5G) offers 34.7 mA/cm² above the band gap of 1.35 eV, of which a film 500 nm thick on a mirror, with no reflection at its front, absorbs 19.1 by direct transitions. With only the radiative loss of a perfect absorber with that gap, a film's efficiency would be 18.2%. That is as uncertain as the absorption near the edge.", "The shift exceeds the gap that it corrects, so the strength of the absorption near the edge is uncertain. Where that absorption is strong, the index is uncertain too, even at long wavelengths. In a magnet one shift for all transitions is crude, and those within an ion's own shell, which colour many such crystals, are missing. Local fields would lower the index and the absorption most for light polarised perpendicular to its layers. In our tests on four layered semiconductors, that index less the one within the layers was 0.2 to 0.6 too high, so a large birefringence may be half the real one, and a small one many times too small or of the wrong sign.", "The remaining notes are on the crystal's structure and ground state.", "The crystal's relaxation moved far from the starting structure."]}, "run_times": {"this_property": ["HSE06 single point with band energies (18 atoms, 20 k-points, bands at 8 k-points, spin-polarised): 40 s on 16 vCPUs (AMD EPYC).", "r²SCAN+rVV10 single point with independent-particle optics (18 atoms, 120 k-points, 172 bands, k·p interpolation between the k-points, spin-polarised): 2.0 min on 16 vCPUs (Intel Xeon).", "r²SCAN+rVV10 single point with independent-particle optics (18 atoms, 120 k-points, 1 k-point for the optics, 26 empty bands, spin-polarised): 1.8 min on 16 vCPUs (Intel Xeon).", "Together these used 72 vCPU-minutes."]}}